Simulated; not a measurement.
{"material": "amorphous GeO₂", "defect": "Ti in place of Ge", "method": "These results are calculated by density functional theory, in the hybrid HSE06 unless a key names another functional. The film is modelled by 6 periodic cells, with no surface, which were chosen from 11 for a low energy and a wide gap. First the learned potential PET-MAD-S 1.6 quenched them from the melt at about 60 K/ps, with springs to keep hot anions from pairing. r²SCAN then aged each by keeping whichever of over 100 local disturbances lowered it, and r²SCAN+rVV10 relaxed it to zero stress. Plain r²SCAN then relaxed its atoms once more. Each site is a random Ge atom of a cell. The film only relaxes about the defect, and isn't melted or annealed with it, so an impurity that was there during growth may be bonded otherwise. Our plane-wave PAW DFT code relaxed each charge at fixed volume and spin, first in r²SCAN (500 eV) from distorted starts and from the neighbouring charges' structures, and then in HSE06 (450 eV) from the best of those, at the k-point (¼, ¼, ¼), with Γ too for the band edges. Spin–orbit coupling and zero-point motion are left out. Charged cells have Kumagai and Oba's correction, and vertical levels that of Gake et al., both in our own code, with the film's dielectric constants from perturbation theory in r²SCAN, at Γ in one to three of its cells.", "known_error": "In our tests, mostly on vacancies, H and main-group guests in oxides and nitrides, a site's thermodynamic level in HSE06 moved by 0.05 eV in VASP at the same structures (root mean square), by 0.2 in a cell four times as large, and by 0.2 with 60% more starts, which moved a mean of six sites by 0.1. Most hardly moved, and a few by 1 eV or more. Those starts moved HSE06's vertical levels by 0.4 eV, and formation energies in both HSE06 and r²SCAN by 0.2, apart from two sites in Si₃N₄. Where we compared them, HSE06's gaps of such cells lay from about 1.5 eV under measured ones (SiO₂ and AlN) to about 1 over (Nb₂O₅), so whether a level near an edge is in a real film's gap isn't settled.", "check_against_measurements": "In HSE06, eleven vertical levels in amorphous oxides were 0.9 eV from measured absorption, photoemission and detrapping energies (root mean square), which misses our bar of 0.6, though an absorption also has the attraction that these leave out. The error in a change was 1.2 eV, against 2.1 for predicting none. HSE06's thermodynamic levels in two silicate glasses failed against redox potentials in melts: under 80% of pairs were in order, and changes were worse than predicting none. A melt compensates each charge and these cells don't, and the errors follow the defect's charge, by about 1 eV for each unit.", "definitions": "A level is the Fermi level at which two relaxed charges are equal in energy, whatever barrier lies between them. A vertical level keeps the atoms of its first charge, and has no attraction between electron and hole. Each method's edges are its own highest filled and lowest empty levels of the same cell with nothing added. They can be tail states, and they and the film's own traps can lie on the miscoordinated atoms that a fast quench leaves. U is the level at which a charge gains an electron less that at which it loses one. It is given only at sites where every carrier is on or beside the defect, and the spin on the Ti changes in both steps with no bond between anions made or broken, so its mean needn't be the difference of the mean levels. A carrier counts as spread if under about half of it lies in a sphere of 15 atoms' volume. So small a cell can't hold a shallow, hydrogen-like state. A state with no unpaired electron is spin-restricted. Each method has its own state of each charge, which is the lowest that it found, except that one with a spread carrier has to be 0.7 eV lower to count, and one with a carrier trapped elsewhere 0.5 eV. Charges that weren't tried can be lower, as the film itself can trap further carriers. A bond is any contact within 0.45 Å of the covalent radii's sum that no third atom bridges at over 80°. Formation energies have the Fermi level at the method's own valence edge, and exchange atoms with ω-Ti and Ge. They leave out what the glass itself gained, where undoing the defect shows a gain. If the Ti held all the change, its formal valence would be the charge plus 4.", "charges_tried": ["+1", "0", "−1", "−2"], "sites": 6, "levels": [{"charges": "+1/0", "above_valence_edge_in_hse06_ev": {"mean": 0.48, "standard_deviation": 0.26, "sites": 6}, "below_conduction_edge_in_hse06_ev": {"mean": 4.75, "standard_deviation": 0.24, "sites": 6}, "above_valence_edge_by_site_in_hse06_ev": [0.52, 0.63, 0.38, 0.05, 0.83, 0.48], "above_valence_edge_where_all_carriers_are_on_or_beside_the_defect_in_hse06_ev": {"mean": 0.41, "standard_deviation": 0.22, "sites": 5}, "above_valence_edge_in_r2scan_ev": {"mean": -0.18, "standard_deviation": 0.09, "sites": 6}, "notes_on_hse06": ["At 5 of the 6 sites the spin changes on the atoms beside the Ti, and hardly on the Ti itself.", "At 1 of the 6 sites a carrier lies mainly on the film's atoms beyond the defect's first neighbours at charge +1, in a trap that the film has anyway or that the defect made."]}, {"charges": "0/−1", "above_valence_edge_in_hse06_ev": {"mean": 5.67, "standard_deviation": 0.28, "sites": 6}, "below_conduction_edge_in_hse06_ev": {"mean": -0.45, "standard_deviation": 0.2, "sites": 6}, "above_valence_edge_by_site_in_hse06_ev": [5.94, 5.98, 5.54, 5.29, 5.82, 5.46], "above_valence_edge_where_all_carriers_are_on_or_beside_the_defect_in_hse06_ev": {"mean": 5.75, "standard_deviation": 0.23, "sites": 5}, "above_valence_edge_in_r2scan_ev": {"mean": 4.49, "standard_deviation": 0.39, "sites": 2}, "notes_on_hse06": ["At all 6 sites it lies above the conduction edge, so charge −1 is at best metastable.", "At 1 of the 6 sites a carrier lies mainly on the film's atoms beyond the defect's first neighbours at charge −1, in a trap that the film has anyway or that the defect made."]}, {"charges": "−1/−2", "above_valence_edge_in_hse06_ev": {"mean": 5.19, "standard_deviation": 1.18, "sites": 4}, "below_conduction_edge_in_hse06_ev": {"mean": 0.04, "standard_deviation": 1.06, "sites": 4}, "above_valence_edge_by_site_in_hse06_ev": [6.83, null, null, 4.03, 4.99, 4.89], "above_valence_edge_where_all_carriers_are_on_or_beside_the_defect_in_hse06_ev": {"mean": 5.57, "standard_deviation": 1.09, "sites": 3}, "above_valence_edge_in_r2scan_ev": {"mean": 3.39, "standard_deviation": 0.31, "sites": 2}, "notes_on_hse06": ["At 2 of the 6 sites there is no value, as a carrier is spread over the cell at charge −2.", "At 2 of the 6 sites neither charge is the lowest anywhere in the gap.", "At 1 of the 6 sites it lies above the conduction edge, so charge −2 is at best metastable.", "At 1 of the 6 sites a carrier lies mainly on the film's atoms beyond the defect's first neighbours at charge −1 and −2, in a trap that the film has anyway or that the defect made."]}, {"charges": "0/−2", "above_valence_edge_in_hse06_ev": {"mean": 5.41, "standard_deviation": 0.72, "sites": 4}, "below_conduction_edge_in_hse06_ev": {"mean": -0.18, "standard_deviation": 0.6, "sites": 4}, "above_valence_edge_by_site_in_hse06_ev": [6.38, null, null, 4.66, 5.41, 5.18], "above_valence_edge_where_all_carriers_are_on_or_beside_the_defect_in_hse06_ev": {"mean": 5.66, "standard_deviation": 0.64, "sites": 3}, "above_valence_edge_in_r2scan_ev": {"mean": 4.1, "standard_deviation": 0.37, "sites": 3}, "notes_on_hse06": ["At 3 of the 6 sites it lies above the conduction edge, so charge −2 is at best metastable.", "At 2 of the 6 sites there is no value, as a carrier is spread over the cell at charge −2.", "At 1 of the 6 sites a carrier lies mainly on the film's atoms beyond the defect's first neighbours at charge −2, in a trap that the film has anyway or that the defect made."]}], "vertical_levels": [{"from_charge": "+1", "to_charge": "0", "above_valence_edge_in_hse06_ev": {"mean": 2.28, "standard_deviation": 0.56, "sites": 5}, "below_conduction_edge_in_hse06_ev": {"mean": 2.96, "standard_deviation": 0.49, "sites": 5}, "above_valence_edge_by_site_in_hse06_ev": [2.4, 3.12, 2.05, 1.6, null, 2.19], "notes_on_hse06": ["At 1 of the 6 sites there is no value, as a carrier lay away from the defect, the orbital nearest the gap wasn't the defect's, the changed state wasn't found on it, or a calculation failed. The mean leaves such sites out."]}, {"from_charge": "−1", "to_charge": "0", "above_valence_edge_in_hse06_ev": {"mean": 4.36, "standard_deviation": 0.36, "sites": 5}, "below_conduction_edge_in_hse06_ev": {"mean": 0.88, "standard_deviation": 0.29, "sites": 5}, "above_valence_edge_by_site_in_hse06_ev": [4.59, 4.65, 3.84, null, 4.6, 4.13], "notes_on_hse06": ["At 1 of the 6 sites there is no value, as a carrier lay away from the defect, the orbital nearest the gap wasn't the defect's, the changed state wasn't found on it, or a calculation failed. The mean leaves such sites out."]}, {"from_charge": "−2", "to_charge": "−1", "above_valence_edge_in_hse06_ev": {"mean": 2.44, "standard_deviation": 0.35, "sites": 3}, "below_conduction_edge_in_hse06_ev": {"mean": 2.81, "standard_deviation": 0.45, "sites": 3}, "above_valence_edge_by_site_in_hse06_ev": [2.21, null, null, null, 2.27, 2.84], "notes_on_hse06": ["At 3 of the 6 sites there is no value, as a carrier lay away from the defect, the orbital nearest the gap wasn't the defect's, the changed state wasn't found on it, or a calculation failed. The mean leaves such sites out."]}], "u_by_charge_in_hse06_ev": {"−1": {"mean": -0.17, "standard_deviation": 0.93, "sites": 3}}, "states_in_hse06": [{"charge": "+1", "sites_by_where_its_carriers_lie": {"on or beside the defect": 5, "some trapped elsewhere in the film": 1}, "sites_where_it_is_the_lowest_of_the_charges_tried_somewhere_in_the_gap": 6, "sites_by_unpaired_electrons": {"1": 6}, "sites_by_element_with_most_spin": {"O": 6}, "the_guests_spin_and_bonds_are_of": "the 5 of these sites with no carrier elsewhere", "spin_on_the_added_Ti_where_the_state_has_unpaired_electrons": {"mean": -0.03, "standard_deviation": 0.02, "sites": 5}, "bonds_of_the_added_Ti": {"O": {"mean_number": 4.2, "mean_length_angstrom": 1.84}}, "formation_energy_in_r2scan_ev": {"mean": -4.19, "standard_deviation": 0.2, "sites": 6}}, {"charge": "0", "sites_where_it_is_the_lowest_of_the_charges_tried_somewhere_in_the_gap": 6, "sites_by_unpaired_electrons": {"0": 6}, "bonds_of_the_added_Ti": {"O": {"mean_number": 4.0, "mean_length_angstrom": 1.8}}, "formation_energy_in_r2scan_ev": {"mean": -4.38, "standard_deviation": 0.18, "sites": 6}}, {"charge": "−1", "sites_by_where_its_carriers_lie": {"on or beside the defect": 5, "some trapped elsewhere in the film": 1}, "sites_where_it_is_the_lowest_of_the_charges_tried_somewhere_in_the_gap": 0, "sites_by_unpaired_electrons": {"1": 6}, "sites_by_element_with_most_spin": {"Ti": 5, "Ge": 1}, "the_guests_spin_and_bonds_are_of": "the 5 of these sites with no carrier elsewhere", "spin_on_the_added_Ti_where_the_state_has_unpaired_electrons": {"mean": 0.88, "standard_deviation": 0.01, "sites": 5}, "bonds_of_the_added_Ti": {"O": {"mean_number": 4.0, "mean_length_angstrom": 1.92}}, "formation_energy_in_r2scan_ev": {"mean": 0.02, "standard_deviation": 0.07, "sites": 2}}, {"charge": "−2", "sites_by_where_its_carriers_lie": {"on or beside the defect": 3, "some spread over the cell": 2, "some trapped elsewhere in the film": 1}, "sites_where_it_is_the_lowest_of_the_charges_tried_somewhere_in_the_gap": 1, "sites_by_unpaired_electrons": {"0": 4}, "the_guests_spin_and_bonds_are_of": "the 3 of these sites with no carrier elsewhere", "bonds_of_the_added_Ti": {"O": {"mean_number": 4.0, "mean_length_angstrom": 1.87}, "Ge": {"mean_number": 0.7, "mean_length_angstrom": 2.71}}, "formation_energy_in_r2scan_ev": {"mean": 3.75, "standard_deviation": 0.65, "sites": 3}}], "film": {"cells": 6, "atoms_in_a_cell": {"Ge": 36, "O": 72}, "atoms_of_all_its_cells_by_number_of_bonds_in_r2scan": {"Ge": {"4": 215, "5": 1}, "O": {"2": 431, "3": 1}}, "density_in_r2scan_rvv10_g_per_cm3": 3.62, "static_dielectric_constant_in_r2scan": 5.36, "electronic_dielectric_constant_in_r2scan": 2.6, "gap_in_hse06_ev": 5.22, "gap_in_r2scan_ev": 3.94, "cells_found_to_trap_one_hole_stably_with_nothing_added_in_hse06": "6 of 6", "level_of_that_hole_above_valence_edge_in_hse06_ev": {"mean": 0.5, "standard_deviation": 0.11, "sites": 6}, "cells_found_to_trap_one_electron_stably_with_nothing_added_in_hse06": "1 of 6"}, "run_times": ["a batch of r²SCAN relaxations in our DFT code, 92 runs (108 atoms): 17 to 1,605 s each on 16 vCPUs (AMD EPYC, Intel Xeon).", "a batch of r²SCAN single points in our DFT code, 6 runs (108 atoms): 11 to 20 s each on 16 vCPUs (AMD EPYC).", "a batch of HSE06 relaxations in our DFT code, 46 runs (108 atoms): 87 to 2,968 s each on 16 vCPUs (AMD EPYC).", "a batch of HSE06 single points in our DFT code, 12 runs (108 atoms): 38 to 668 s each on 16 vCPUs (AMD EPYC)."]}